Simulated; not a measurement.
{"formula": "Mg2Ag3Ga2", "space_group": "Immm", "property": "Bader charges", "method": {"name": "r²SCAN, with Bader's analysis of the density", "program": "our DFT code", "known_error": "In our tests on over 100 crystals, our DFT code's and VASP's mean charges of an element differed by 0.01 e in the median, and by about 0.3 e at most, in perchlorates, where our DFT code's match a calculation with all the electrons."}, "notes": ["A Bader charge is not an oxidation state: in a salt it's usually smaller, and in an alloy it also counts how the atoms share the space.", "Our own script averages the atoms' charges, and gives any maximum of the density on a bond between two like atoms of a non-metal or metalloid to those atoms.", "Electrons between the atoms, as in an electride, count as an atom's unless the density has a maximum there."], "values": {"mean_charges_e": {"Mg": 1.56, "Ag": -0.69, "Ga": -0.52}, "mean_basin_volumes_Å3": {"Mg": 6.5, "Ag": 23.1, "Ga": 21.8}}, "structure": {"cell": {"a": 3.024, "b": 4.382, "c": 18.998}, "sites": [["Mg", "4i", 0, 0, 0.1375], ["Ag", "2b", 0, 0.5, 0.5], ["Ag", "4i", 0, 0, 0.2845], ["Ga", "4i", 0, 0, 0.426]], "relaxed_in": "r²SCAN", "starting_structure": "a calculated one from the Alexandria database"}, "ground_state": {"method": "r²SCAN", "program": "our DFT code", "energy_above_hull_meV_per_atom": 54, "magnetic_order": "none"}, "run_times": {"this_property": ["Our DFT code, r²SCAN single point with Bader charges (7 atoms, 720 k-points): 28 s on 4 vCPUs (AMD EPYC)."]}}